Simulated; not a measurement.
{"formula": "BiAuS2", "space_group": "R-3m", "property": "Bader charges", "method": {"name": "r²SCAN+rVV10, with Bader's analysis of the density", "program": "our DFT code", "known_error": "In our tests on over 100 crystals, our DFT code's and VASP's mean charges of an element differed by 0.01 e in the median, and by about 0.3 e at most, in perchlorates, where our DFT code's match a calculation with all the electrons."}, "notes": ["A Bader charge is not an oxidation state: in a salt it's usually smaller, and in an alloy it also counts how the atoms share the space.", "Our own script averages the atoms' charges, and gives any maximum of the density on a bond between two like atoms of a non-metal or metalloid to those atoms.", "The values leave out spin–orbit coupling.", "The remaining notes are on the crystal's structure and ground state.", "Without spin–orbit coupling, the gap in r²SCAN+rVV10 of a compound of Pb, Bi or Po can be far wider than the real one, as it is in PbTe and Bi₂Te₃.", "With spin–orbit coupling a gap in r²SCAN+rVV10 is usually too narrow, so it needn't be nearer the real one than the gap without."], "caution": "The crystal's structure or ground state is in some doubt; see the notes after the results.", "values": {"mean_charges_e": {"Bi": 1.41, "Au": 0.17, "S": -0.79}, "mean_basin_volumes_Å3": {"Bi": 22.2, "Au": 34.6, "S": 27.6}}, "structure": {"cell": {"a": 4.165, "c": 22.36}, "sites": [["Bi", "3a", 0, 0, 0], ["Au", "3b", 0, 0, 0.5], ["S", "6c", 0, 0, 0.3987]], "relaxed_in": "r²SCAN+rVV10", "starting_structure": "a calculated one from the Alexandria database"}, "ground_state": {"method": "r²SCAN+rVV10", "program": "our DFT code", "energy_above_hull_meV_per_atom": 91, "magnetic_order": "none"}, "notes_on_the_results": {"notes": ["The remaining notes are on the crystal's structure and ground state.", "Another structure of this formula, one built by analogy with a form of AgBiS₂, in space group P3_221, lies 36 meV per atom below the crystal."]}, "run_times": {"this_property": ["Our DFT code, r²SCAN+rVV10 single point with Bader charges (4 atoms, 392 k-points): 9 s on 4 vCPUs (AMD EPYC)."]}}